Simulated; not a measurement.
{"formula": "EuCoO3", "space_group": "Pnma", "property": "orbital make-up of the electronic states", "method": {"name": "r²SCAN+U (U = 2.3 eV on Co), with Löwdin's projections of the states", "program": "our DFT code", "known_error": "In our tests on eleven compounds of Cr to Ni, VASP's U, which acts on other orbitals than our DFT code's, gave the d states 1 to 9 points more of the valence edge, in one made the lowest empty state another band's, and moved the d states' centre up by up to 0.4 eV and the anion's p down by up to 0.6 in the five where those were compared, while another choice of orbitals often changes a share by 10 to 60% of itself."}, "notes": ["Our DFT code projects the states on free atoms' orbitals, made orthogonal by Löwdin's method, and our own script averages over energy, so counts and shares are approximate.", "The remaining notes are on the crystal's structure and ground state.", "r²SCAN puts Eu's filled 4f levels too high, which narrows the gap of a compound of divalent Eu or closes it, and its volume can be 5% too small. It also binds trivalent Eu too weakly, by about 0.6 eV for each Eu atom beyond its usual error, in our test against measurement.", "Beside the open 4f shell of trivalent Ce, Eu or Yb, the gap in r²SCAN+U usually opens at the 4f levels, and was 4 to 8 times too narrow in our tests on five oxides.", "r²SCAN+U can choose the wrong magnetic order, or give one to a crystal that really has none."], "caution": "The crystal's structure or ground state is in some doubt; see the notes after the results.", "values": {"filled_shells": null, "shares_of_the_band_edges_percent": null}, "structure": {"cell": {"a": 5.31, "b": 7.557, "c": 5.286}, "sites": [["Eu", "4c", 0.0386, 0.25, 0.4958], ["Co", "4a", 0, 0, 0], ["O", "4c", -0.012, 0.25, 0.93], ["O", "8d", 0.2012, 0.5354, 0.7007]], "relaxed_in": "r²SCAN+U (U = 2.3 eV on Co)", "starting_structure": "a calculated one from the Open Quantum Materials Database"}, "ground_state": {"method": "r²SCAN+U", "program": "our DFT code", "energy_above_hull_meV_per_atom": 5, "magnetic_order": "ferromagnetic"}, "notes_on_the_results": {"notes": ["A run for this analysis departs from the ground state's: the gap between the same k-points is 0.14 eV in place of 0.34. So one of the two isn't converged, or they are in different states. For that reason its figures, which follow, don't count as the crystal's values. Filled states per atom, of the shells that this analysis covers, with their centre, and in brackets their mean energies around the 10% and the 90% mark: Eu 5d, 1.1 electrons at −3.39 eV (−5.55 to −1.01); Eu 4f, 6.2 electrons at −1.21 eV (−1.99 to −0.45); Co 3d, 7.1 electrons at −2.92 eV (−5.20 to −0.77); O 2p, 4.9 electrons at −2.92 eV (−5.36 to −0.76). Energies are from the valence-band top, and states are counted down to −12 eV. A shell may have gaps between its marks, and a little weight in a distant band can pull either one far out. The d shell of Eu is wide enough to take in part of its neighbours' states, so its count can be too high. The U lowers the filled states of the shell that it acts on and raises the empty ones, so these figures depend on its size.", "A run for this analysis departs from the ground state's: the gap between the same k-points is 0.14 eV in place of 0.34. So one of the two isn't converged, or they are in different states. For that reason its figures, which follow, don't count as the crystal's values. States within 0.3 eV of the valence-band top: 46% Eu 4f, 40% O 2p, 11% Co 3d and 1% Eu 5d. The highest filled state itself is 46% O 2p, 28% Eu 4f, 22% Co 3d and 2% Eu 5d. States within 0.3 eV of the conduction-band bottom: 84% Eu 4f, 12% O 2p, 2% Co 3d and 1% Eu 5d. The lowest empty state itself is 94% Eu 4f and 5% O 2p. The analysis covers only Eu 5d, Eu 4f, Co 3d and O 2p, so any other shell, such as the s of Eu and Co, counts among the other orbitals, however large its part. The other spin's edge lies 0.38 eV below the top and 1.10 eV above the bottom. The top and the bottom have the same spin. The U lowers the filled states of the shell that it acts on and raises the empty ones, so these figures depend on its size.", "The remaining notes are on the crystal's structure and ground state.", "Its Eu has a moment of about 6 μB, which marks it as trivalent, or nearly so. The real trivalent ion has no moment in its ground state, since its orbital moment, which is left out here, cancels its spin. r²SCAN+U also puts its one empty majority-spin 4f level at or just above the Fermi level, which closes any real gap or makes it far too narrow."]}, "run_times": {"this_property": ["Our DFT code, r²SCAN+U single point with density of states, 2 runs (20 atoms, 968-point k-mesh for the density of states, spin-polarised): 3.0 min (144 k-points) and 4.9 min (384 k-points) on 16 vCPUs (Intel Xeon)."]}}